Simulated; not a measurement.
{"formula": "Cs3Pb4Cl12", "space_group": "Im-3", "property": "orbital make-up of the electronic states", "method": {"name": "r²SCAN+rVV10, with Löwdin's projections of the states", "program": "our DFT code", "known_error": "In our tests on 61 crystals, our DFT code and VASP agreed within 0.05 eV on a centre and 1 point on a share nine times in ten, but another choice of orbitals often changes a share by 10 to 60% of itself, and typically moves a centre by 0.1 eV, or by 0.3 for an early metal's d and 0.7 for a metal's p."}, "notes": ["Our DFT code projects the states on free atoms' orbitals, made orthogonal by Löwdin's method, and our own script averages over energy, so counts and shares are approximate.", "A shell's centre is the mean energy of the middle 80% of its filled states, over all its element's atoms, and its marks are the means around their 10% and 90% points. Its count includes its share of the bonds, so a formally empty shell has one too.", "Energies are from the Fermi level, and states are counted down to −17 eV. A shell may have gaps between its marks, so its centre is a mean and needn't be a level. Weight in a distant band can pull a mark far out, and the centre too.", "Densities of states are of both spins, and are converged to about 5%, except beside narrow peaks and in dips. Those at the Fermi level are averaged over about 0.1 eV, so beside a steep edge they take in its tail.", "The empty d shell of Cs isn't projected on, though those of Ca, Sr and Ba are. So the other atoms' figures take in part of that weight, and can read up to about a fifth higher than they would beside one of those three.", "The rest of the states lies in shells that aren't named, such as most elements' outer s, or in no orbital, as between the atoms. Most metals' empty p shells aren't projected on, so their neighbours' counts and shares take in part of that weight.", "These states are calculated without spin–orbit coupling, which would split Cs 5p and Pb 6p."], "caution": "The crystal's structure or ground state is in some doubt; see the notes after the results.", "structure": {"cell": {"a": 11.079}, "sites": [["Cs", "6b", 0, 0.5, 0.5], ["Pb", "8c", 0.25, 0.25, 0.25], ["Cl", "24g", 0, 0.2402, 0.2762]], "relaxed_in": "r²SCAN+rVV10", "starting_structure": "a calculated one from the Alexandria database"}, "values": {"filled_shells": {"Cs 5p": {"electrons_per_atom": 6.0, "centre_eV": -7.07, "lower_mark_eV": -7.1, "upper_mark_eV": -7.0}, "Pb 6s": {"electrons_per_atom": 1.9, "centre_eV": -6.32, "lower_mark_eV": -9.4, "upper_mark_eV": -0.7}, "Pb 6p": {"electrons_per_atom": 1.3, "centre_eV": null, "lower_mark_eV": null, "upper_mark_eV": -2.0}, "Cl 3p": {"electrons_per_atom": 5.5, "centre_eV": -2.12, "lower_mark_eV": -3.9, "upper_mark_eV": -1.3}}, "states_at_the_fermi_level_per_eV_per_atom": 0.17, "mean_states_per_eV_per_atom_in_ranges_from_the_fermi_level": {"−1.5 to 0 eV": 0.36, "−0.3 to 0 eV": 0.19, "0 to 0.3 eV": 0.12, "0 to 1.5 eV": 0.035}, "shares_at_the_fermi_level_percent": {"Cl 3p": 64, "Pb 6s": 29, "Pb 6p": 5, "the rest": 3}, "states_at_the_fermi_level_per_eV_per_atom_of_its_element": {"Pb 6s": 0.24, "Pb 6p": 0.041, "Cl 3p": 0.18}}, "ground_state": {"method": "r²SCAN+rVV10", "program": "our DFT code", "energy_above_hull_meV_per_atom": 63, "magnetic_order": "none"}, "notes_on_the_results": {"notes": ["Part of Pb 6p lies far down, among the s bands, which pull its lower mark down to −14.5 eV, and can pull its centre too, which comes out at −5.46 eV, so neither is given as a value.", "Within 1.5 eV of the Fermi level the density of states, per eV and atom and averaged over about 0.1 eV, is highest (1.66) at the lower end of that range. Within 1.5 eV of the Fermi level it is lowest (0.000) at the upper end of that range.", "The remaining notes are on the crystal's structure and ground state.", "In our runs, under 1% of the halogen-rich crystals that began from a measured structure were metals without moments. So the real crystal may distort, split its valences or take moments, and have a gap, though HSE06 seldom opened one in such a metal's own structure."]}, "run_times": {"this_property": ["Our DFT code, r²SCAN+rVV10 single point with density of states (19 atoms, 5×5×5 k-mesh, 9×9×9 k-mesh for the density of states): 64 s on 16 vCPUs (Intel Xeon)."]}}